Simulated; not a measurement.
{"formula": "Cu2HgI4", "space_group": "P-42m", "property": "piezoelectric response", "method": {"name": "r²SCAN+rVV10, from the Berry phases and stresses of strained cells, the Born charges and the vibrations at Γ, at 0 K, with the response to a field in r²SCAN", "program": "dft", "known_error": "In our tests of r²SCAN on three crystals like wurtzite, d₃₃ was 2 to 20% from the measured one, and a soft crystal's coefficients, or those whose electrons' and atoms' parts largely cancel, can be much further off."}, "notes": ["The coefficients are the independent ones of one domain, in Voigt's notation, with x along a and y in the plane of a and b. e is for a held strain, and d for a free crystal. Both change sign in the inverted crystal.", "The values leave out spin–orbit coupling.", "The remaining notes are on the crystal's structure and ground state.", "r²SCAN binds monovalent Cu in halides too weakly against divalent Cu and the metal, by 0.3 to 0.5 eV for each Cu atom in our tests against measurement. So it makes the real CuCl, CuBr and CuI unstable, and halides with less Cu too stable.", "r²SCAN+rVV10 puts Cu's and Ag's filled d levels too high, so such a compound's gap is typically 1 to 2 eV too narrow, and can close.", "With spin–orbit coupling a gap in r²SCAN+rVV10 is usually too narrow, so it needn't be nearer the real one than the gap without."], "structure": {"cell": {"a": 6.037, "c": 6.227}, "sites": [["Cu", "2e", 0.5, 0, 0], ["Hg", "1b", 0.5, 0.5, 0.5], ["I", "4n", 0.2308, 0.2308, 0.2371]], "relaxed_in": "r²SCAN+rVV10", "starting_structure": "a calculated one from the Materials Project"}, "values": {"largest_longitudinal_e_C_per_m2": 0.34, "largest_longitudinal_d_pC_per_N": 13.1, "largest_shear_d_pC_per_N": 25.3, "size_of_hydrostatic_d_pC_per_N": 0.0, "largest_longitudinal_g_mV_m_per_N": 143, "largest_thickness_coupling_k2_percent": 2.9, "largest_shear_thickness_coupling_k2_percent": 8.4, "largest_clamped_film_e31f_C_per_m2": 0.31, "largest_harvesting_figure_GPa": 1.1, "e_C_per_m2": {"e14": -0.3, "e36": -0.28}, "d_pC_per_N": {"d14": -25.3, "d36": -17.7}, "elastic_constants_GPa": {"C11": 35.4, "C12": 24.6, "C13": 21.8, "C33": 32.1, "C44": 11.8, "C66": 15.6}}, "ground_state": {"method": "r²SCAN+rVV10", "program": "dft", "energy_above_hull_meV_per_atom": 10, "magnetic_order": "none"}, "notes_on_the_results": {"notes": ["The longitudinal e is largest in size along (x, y, z) = (0.58, 0.58, 0.58), at −0.34 C/m². Of that, +0.40 comes from the electrons with the atoms held, and −0.74 from the atoms' shifts.", "A plate's most nearly longitudinal thickness vibration has a coupling k² of up to 2.9%, with the plate's normal along (x, y, z) = (0.56, 0.56, 0.60). Along it, the static permittivity with the cell held is 9.6, and the stiffness against stretching is 44 GPa. A shear thickness vibration's k² is up to 8.4%, with the normal along the lattice's [110]. Its motion is along (x, y, z) = (0.00, 0.00, 1.00), with an e of 0.30 C/m² in size and a stiffness at zero field of 11.8 GPa. The static permittivity along that normal is 9.3.", "In a film that its substrate holds in the plane, the transverse coefficient e₃₁,f, which is the charge on its faces for a stretch in the plane, is up to 0.31 C/m² in size, with the film's normal along (x, y, z) = (0.58, 0.58, 0.58). With that normal, e₃₁,f is +0.31 C/m² for a stretch along (x, y, z) = (−0.41, −0.41, 0.81), against +0.30 for one across that. Of the +0.31, −0.35 comes from the electrons with the atoms held, and +0.66 from the atoms' shifts, to which the vibration at 118 cm⁻¹ (48% I, 30% Hg and 22% Cu, by kinetic energy) gives +0.34. The harvesting figure e₃₁,f²/ε is up to 1.1 GPa, with the normal along (x, y, z) = (0.58, 0.58, 0.58), where the film's relative permittivity is 9.9.", "In size, the largest longitudinal d is 13.1 pC/N, along (x, y, z) = (0.58, 0.58, 0.58). The largest voltage coefficient g of a plate with electrodes on its faces, which is d over the free crystal's permittivity, both along its normal, is 143 mV m/N, along (x, y, z) = (0.58, 0.58, 0.57). The largest shear coefficient of any cut is 25.3 pC/N in size, with the field along a, and the shear in the plane normal to the field. The crystal isn't polar, so an equal pressure on all sides gives no polarisation."]}, "run_times": {"this_property": ["r²SCAN+rVV10 finite-difference Γ-point phonons with their ground state (7 atoms, 180 k-points): 97 s on 16 vCPUs (Intel Xeon).", "r²SCAN DFPT permittivity and Born charges with their ground state (7 atoms, 180 k-points, 8×8×8 k-mesh for the density and further k-points of its own for the field's response): 67 s on 16 vCPUs (Intel Xeon).", "r²SCAN+rVV10 single point with Berry-phase polarisation (7 atoms, 8×8×8 k-mesh): 56 s on 4 vCPUs (Intel Xeon).", "r²SCAN+rVV10 single point with Berry-phase polarisation, 4 runs (7 atoms, 8×8×8 k-mesh): 13 to 32 s each on 16 vCPUs, summing to 87 s.", "Together these used 71 vCPU-minutes."]}}